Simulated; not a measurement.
{"formula": "NaTl3Ce2Se6", "space_group": "C2/m", "property": "band gap", "method": {"name": "HSE06, without phonons or spin–orbit coupling, but for the values that name the coupling", "program": "dft", "known_error": "In our three tests on gaps that end in an empty f level, HSE06 without spin–orbit coupling lay 0 to 1.1 eV above the measured optical gap."}, "notes": ["The change that spin–orbit coupling makes to the gap is from HSE06 made self-consistent with it.", "Coordinates of k are in the reciprocal axes of the conventional cell.", "The remaining notes are on the crystal's structure and ground state.", "r²SCAN leaves the 4f electron of trivalent Ce at the Fermi level, which can make an insulator a metal. A partly filled 4f shell has several states in r²SCAN, and a calculation can end in one that is up to 0.1 eV per atom above the lowest."], "caution": "The crystal's structure or ground state is in some doubt; see the notes after the results.", "values": {"band_gap_eV": 1.16, "gap_type": "direct", "valence_top_at": "zone-boundary point k = (0, 0, 0.5)", "conduction_bottom_at": "zone-boundary point k = (0, 0, 0.5)", "least_direct_gap_eV": 1.16, "band_gap_with_spin_orbit_eV": 1.04, "least_direct_gap_with_spin_orbit_eV": 1.04}, "structure": {"cell": {"a": 7.332, "b": 12.661, "c": 7.937, "beta": 107.54}, "sites": [["Na", "2a", 0, 0, 0], ["Tl", "2d", 0, 0.5, 0.5], ["Tl", "4h", 0, 0.1583, 0.5], ["Ce", "4g", 0, 0.3323, 0], ["Se", "4i", 0.2846, 0, 0.7968], ["Se", "8j", 0.2493, 0.1778, 0.2152]], "relaxed_in": "r²SCAN+rVV10", "starting_structure": "a calculated one from the Alexandria database"}, "ground_state": {"method": "r²SCAN+rVV10", "program": "dft", "energy_above_hull_meV_per_atom": 6, "band_gap_eV": 0.63, "band_gap_with_spin_orbit_eV": 0.56, "magnetic_order": "none"}, "notes_on_the_results": {"notes": ["The coupling changes the ground state's gap by at most a third, and on average narrows its direct gaps by under a third of the least one, so the bands are taken not to be inverted by it.", "The remaining notes are on the crystal's structure and ground state.", "Its Ce comes out tetravalent, with no moment, which is doubtful in a compound without N, O, F or Cl: in our tests Ce was trivalent in all 30 such compounds that had a gap and a measured structure, though most of their formulas ask for that. So the real crystal, if it exists, may have moments on Ce, and then a narrower gap or none, whatever the method's usual error."]}, "run_times": {"this_property": ["HSE06 single point with band energies, 3 runs (12 atoms): from 2.4 min (3×3×3 k-mesh, bands at 7 k-points) to 6.8 min (45 k-points, bands at 7 k-points) on 16 vCPUs (Intel Xeon), summing to 12 min.", "HSE06+SOC single point with band energies (12 atoms, 3×3×3 k-mesh, bands at 2 k-points): 11 min on 32 vCPUs (Intel Xeon).", "Together these used 9.2 vCPU-hours."]}}